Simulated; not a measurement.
{"series": "dissociative adsorption, as the crystal changes (reaction: AlCl₃(g) → AlCl₂* + Cl*; face: (0001)-2×2 with metal adatoms; cover of the other sites: none; site: an adatom and the nearest rest atom)", "what_changes": "the crystal", "about": "These values are gathered from the members' own records, and the series may have further members that aren't given here. A pair of members is compared in the methods that have both. The methods disagree on it if two put it in opposite orders, each by more than any stated margin, and it's otherwise too close to tell if one is within that margin. Signs are counted likewise. A percentage is null where the mean size is within the margin. Agreement between methods doesn't show that they're right.", "quantities": [{"quantity": "the barrier from the lowest earlier minimum on the surface to the saddle, in eV", "methods_and_checks": ["Plane-wave PAW DFT on slabs in the DFT code, with no zero-point terms. A learned potential proposed the structures, r²SCAN+rVV10 converged them, and any other method is a single point on those. This sort of step missed our check against measurements. Against 3 measured activation energies of hydrides' and HCl's sticking on Si(001) and Ge(001), with zero-point terms added and the lowest of our mechanisms for each, r²SCAN+rVV10 was off by 0.33 eV on average (98% of their mean size), and too low in each. On the same structures the error was 0.26 eV (77%) in HSE06-D3(BJ), 0.21 eV (62%) in rev-vdW-DF2, 0.19 eV (57%) in RPBE. An apparent activation energy of sticking is only a rough measure of the saddle's energy from the gas. RPBE has no dispersion term, so can put a state that dispersion binds, as it does a large adsorbed molecule, far too high. The methods' agreement is therefore also counted without it."], "members": [{"member": "AlN, at an adatom and the nearest rest atom (bare Al and bare Al)", "note": "Its own record lists a doubt. Its saddle is very loose, or another motion's.", "r²SCAN+rVV10": 0.75, "HSE06-D3(BJ)": 0.81, "rev-vdW-DF2": 0.63, "RPBE": 0.56}, {"member": "GaN, at an adatom and the nearest rest atom (bare Ga and bare Ga)", "note": "No path was found."}, {"member": "InN, at an adatom and the nearest rest atom (bare In and bare In)", "note": "Its own record lists a doubt. One of its states has partly filled levels, and so no true spin state.", "r²SCAN+rVV10": 0.6, "HSE06-D3(BJ)": 0.56, "rev-vdW-DF2": 0.55, "RPBE": 0.51}], "agreement": {"margin": 0.03, "all methods but RPBE": {"on_each_member's_sign": {"agree": 2, "disagree": 0}, "on_each_pair's_order": {"agree": 1, "disagree": 0}}, "all methods": {"on_each_member's_sign": {"agree": 2, "disagree": 0}, "on_each_pair's_order": {"agree": 1, "disagree": 0}}, "HSE06-D3(BJ) against r²SCAN+rVV10": {"on_each_member's_sign": {"agree": 2, "disagree": 0}, "on_each_pair's_order": {"agree": 1, "disagree": 0}, "mean_difference": 0.01, "mean_absolute_difference_as_percent_of_the_mean_size": 7.4, "mean_absolute_difference_in_changes_between_members_as_percent_of_their_mean_size": 66.7}, "rev-vdW-DF2 against r²SCAN+rVV10": {"on_each_member's_sign": {"agree": 2, "disagree": 0}, "on_each_pair's_order": {"agree": 1, "disagree": 0}, "mean_difference": -0.085, "mean_absolute_difference_as_percent_of_the_mean_size": 12.6, "mean_absolute_difference_in_changes_between_members_as_percent_of_their_mean_size": 46.7}, "RPBE against r²SCAN+rVV10": {"on_each_member's_sign": {"agree": 2, "disagree": 0}, "on_each_pair's_order": {"agree": 1, "disagree": 0}, "mean_difference": -0.14, "mean_absolute_difference_as_percent_of_the_mean_size": 20.7, "mean_absolute_difference_in_changes_between_members_as_percent_of_their_mean_size": 66.7}}}, {"quantity": "the largest rise on the whole way from the reactants to the products, any desorption included, in eV", "methods_and_checks": ["Plane-wave PAW DFT on slabs in the DFT code, with no zero-point terms. A learned potential proposed the structures, r²SCAN+rVV10 converged them, and any other method is a single point on those. This sort of step missed our check against measurements. Against 3 measured activation energies of hydrides' and HCl's sticking on Si(001) and Ge(001), with zero-point terms added and the lowest of our mechanisms for each, r²SCAN+rVV10 was off by 0.33 eV on average (98% of their mean size), and too low in each. On the same structures the error was 0.26 eV (77%) in HSE06-D3(BJ), 0.21 eV (62%) in rev-vdW-DF2, 0.19 eV (57%) in RPBE. An apparent activation energy of sticking is only a rough measure of the saddle's energy from the gas. RPBE has no dispersion term, so can put a state that dispersion binds, as it does a large adsorbed molecule, far too high. The methods' agreement is therefore also counted without it."], "members": [{"member": "AlN, at an adatom and the nearest rest atom (bare Al and bare Al)", "note": "Its own record lists a doubt. Its saddle is very loose, or another motion's.", "r²SCAN+rVV10": 0.75, "HSE06-D3(BJ)": 0.81, "rev-vdW-DF2": 0.63, "RPBE": 0.56}, {"member": "GaN, at an adatom and the nearest rest atom (bare Ga and bare Ga)", "note": "No path was found."}, {"member": "InN, at an adatom and the nearest rest atom (bare In and bare In)", "note": "Its own record lists a doubt. One of its states has partly filled levels, and so no true spin state.", "r²SCAN+rVV10": 0.6, "HSE06-D3(BJ)": 0.56, "rev-vdW-DF2": 0.55, "RPBE": 0.51}], "agreement": {"margin": 0.03, "all methods but RPBE": {"on_each_member's_sign": {"agree": 2, "disagree": 0}, "on_each_pair's_order": {"agree": 1, "disagree": 0}}, "all methods": {"on_each_member's_sign": {"agree": 2, "disagree": 0}, "on_each_pair's_order": {"agree": 1, "disagree": 0}}, "HSE06-D3(BJ) against r²SCAN+rVV10": {"on_each_member's_sign": {"agree": 2, "disagree": 0}, "on_each_pair's_order": {"agree": 1, "disagree": 0}, "mean_difference": 0.01, "mean_absolute_difference_as_percent_of_the_mean_size": 7.4, "mean_absolute_difference_in_changes_between_members_as_percent_of_their_mean_size": 66.7}, "rev-vdW-DF2 against r²SCAN+rVV10": {"on_each_member's_sign": {"agree": 2, "disagree": 0}, "on_each_pair's_order": {"agree": 1, "disagree": 0}, "mean_difference": -0.085, "mean_absolute_difference_as_percent_of_the_mean_size": 12.6, "mean_absolute_difference_in_changes_between_members_as_percent_of_their_mean_size": 46.7}, "RPBE against r²SCAN+rVV10": {"on_each_member's_sign": {"agree": 2, "disagree": 0}, "on_each_pair's_order": {"agree": 1, "disagree": 0}, "mean_difference": -0.14, "mean_absolute_difference_as_percent_of_the_mean_size": 20.7, "mean_absolute_difference_in_changes_between_members_as_percent_of_their_mean_size": 66.7}}}, {"quantity": "the saddle's energy from the gas, in eV", "methods_and_checks": ["Plane-wave PAW DFT on slabs in the DFT code, with no zero-point terms. A learned potential proposed the structures, r²SCAN+rVV10 converged them, and any other method is a single point on those. This sort of step missed our check against measurements. Against 3 measured activation energies of hydrides' and HCl's sticking on Si(001) and Ge(001), with zero-point terms added and the lowest of our mechanisms for each, r²SCAN+rVV10 was off by 0.33 eV on average (98% of their mean size), and too low in each. On the same structures the error was 0.26 eV (77%) in HSE06-D3(BJ), 0.21 eV (62%) in rev-vdW-DF2, 0.19 eV (57%) in RPBE. An apparent activation energy of sticking is only a rough measure of the saddle's energy from the gas. RPBE has no dispersion term, so can put a state that dispersion binds, as it does a large adsorbed molecule, far too high. The methods' agreement is therefore also counted without it."], "members": [{"member": "AlN, at an adatom and the nearest rest atom (bare Al and bare Al)", "note": "Its own record lists a doubt. Its saddle is very loose, or another motion's.", "r²SCAN+rVV10": -2.5, "HSE06-D3(BJ)": -2.89, "rev-vdW-DF2": -2.46, "RPBE": -1.66}, {"member": "GaN, at an adatom and the nearest rest atom (bare Ga and bare Ga)", "note": "No path was found."}, {"member": "InN, at an adatom and the nearest rest atom (bare In and bare In)", "note": "Its own record lists a doubt. One of its states has partly filled levels, and so no true spin state. The program warned of one of its states in HSE06-D3(BJ).", "r²SCAN+rVV10": -2.04, "HSE06-D3(BJ)": -2.37, "rev-vdW-DF2": -1.7, "RPBE": -0.82}], "agreement": {"margin": 0.03, "all methods but RPBE": {"on_each_member's_sign": {"agree": 2, "disagree": 0}, "on_each_pair's_order": {"agree": 1, "disagree": 0}}, "all methods": {"on_each_member's_sign": {"agree": 2, "disagree": 0}, "on_each_pair's_order": {"agree": 1, "disagree": 0}}, "HSE06-D3(BJ) against r²SCAN+rVV10": {"on_each_member's_sign": {"agree": 2, "disagree": 0}, "on_each_pair's_order": {"agree": 1, "disagree": 0}, "mean_difference": -0.36, "mean_absolute_difference_as_percent_of_the_mean_size": 15.9, "mean_absolute_difference_in_changes_between_members_as_percent_of_their_mean_size": 13.0}, "rev-vdW-DF2 against r²SCAN+rVV10": {"on_each_member's_sign": {"agree": 2, "disagree": 0}, "on_each_pair's_order": {"agree": 1, "disagree": 0}, "mean_difference": 0.19, "mean_absolute_difference_as_percent_of_the_mean_size": 8.4, "mean_absolute_difference_in_changes_between_members_as_percent_of_their_mean_size": 65.2}, "RPBE against r²SCAN+rVV10": {"on_each_member's_sign": {"agree": 2, "disagree": 0}, "on_each_pair's_order": {"agree": 1, "disagree": 0}, "mean_difference": 1.03, "mean_absolute_difference_as_percent_of_the_mean_size": 45.4, "mean_absolute_difference_in_changes_between_members_as_percent_of_their_mean_size": 82.6}}}, {"quantity": "the adsorption energy, in eV", "methods_and_checks": ["Plane-wave PAW DFT on slabs in the DFT code, with no zero-point terms. A learned potential proposed the structures, r²SCAN+rVV10 converged them, and any other method is a single point on those. This sort of step missed our check against measurements. Against 3 measured activation energies of hydrides' and HCl's sticking on Si(001) and Ge(001), with zero-point terms added and the lowest of our mechanisms for each, r²SCAN+rVV10 was off by 0.33 eV on average (98% of their mean size), and too low in each. On the same structures the error was 0.26 eV (77%) in HSE06-D3(BJ), 0.21 eV (62%) in rev-vdW-DF2, 0.19 eV (57%) in RPBE. An apparent activation energy of sticking is only a rough measure of the saddle's energy from the gas. RPBE has no dispersion term, so can put a state that dispersion binds, as it does a large adsorbed molecule, far too high. The methods' agreement is therefore also counted without it."], "members": [{"member": "AlN, at an adatom and the nearest rest atom (bare Al and bare Al)", "note": "Its own record lists a doubt.", "r²SCAN+rVV10": -3.25, "HSE06-D3(BJ)": -3.7, "rev-vdW-DF2": -3.09, "RPBE": -2.23}, {"member": "GaN, at an adatom and the nearest rest atom (bare Ga and bare Ga)", "note": "Its own record lists a doubt. In its lowest product a bond of the surface's own has opened. In its lowest product a fragment is also bonded to a further atom of the surface, and other members may have missed such a form.", "r²SCAN+rVV10": -2.45, "HSE06-D3(BJ)": -2.81, "rev-vdW-DF2": -2.19, "RPBE": -1.24}, {"member": "InN, at an adatom and the nearest rest atom (bare In and bare In)", "note": "Its own record lists a doubt. One of its states has partly filled levels, and so no true spin state. In its adsorbed state the surface is already a radical, so the gas has begun to react. The program warned of one of its states in HSE06-D3(BJ).", "r²SCAN+rVV10": -2.63, "HSE06-D3(BJ)": -2.93, "rev-vdW-DF2": -2.25, "RPBE": -1.33}], "agreement": {"margin": 0.03, "all methods but RPBE": {"on_each_member's_sign": {"agree": 3, "disagree": 0}, "on_each_pair's_order": {"agree": 3, "disagree": 0}}, "all methods": {"on_each_member's_sign": {"agree": 3, "disagree": 0}, "on_each_pair's_order": {"agree": 3, "disagree": 0}}, "HSE06-D3(BJ) against r²SCAN+rVV10": {"on_each_member's_sign": {"agree": 3, "disagree": 0}, "on_each_pair's_order": {"agree": 3, "disagree": 0}, "mean_difference": -0.37, "mean_absolute_difference_as_percent_of_the_mean_size": 13.3, "mean_absolute_difference_in_changes_between_members_as_percent_of_their_mean_size": 18.7}, "rev-vdW-DF2 against r²SCAN+rVV10": {"on_each_member's_sign": {"agree": 3, "disagree": 0}, "on_each_pair's_order": {"agree": 3, "disagree": 0}, "mean_difference": 0.267, "mean_absolute_difference_as_percent_of_the_mean_size": 9.6, "mean_absolute_difference_in_changes_between_members_as_percent_of_their_mean_size": 27.5}, "RPBE against r²SCAN+rVV10": {"on_each_member's_sign": {"agree": 3, "disagree": 0}, "on_each_pair's_order": {"agree": 3, "disagree": 0}, "mean_difference": 1.18, "mean_absolute_difference_as_percent_of_the_mean_size": 42.4, "mean_absolute_difference_in_changes_between_members_as_percent_of_their_mean_size": 35.0}}}]}